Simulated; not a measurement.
{"formula": "K4Cu4OCl10", "space_group": "C2/c", "property": "relaxed structure and formation energy", "method": {"name": "r²SCAN", "program": "dft", "known_error": "On oxides and halides in our tests, it missed measured formation enthalpies by 0.07 eV per atom and volumes by 1% on average. Its competing phases and elements may have used any of our builds. Put on one zero, their energies agreed within 0.13 meV per atom in nine of ten, but about one magnetic run in fifty ended in another state."}, "notes": ["A learned potential took the relaxation's first steps, and DFT finished it. No distortion of lower symmetry was looked for, except any that an order of spins or orbitals brings, so the crystal may be unstable against one.", "The hull is built from a list of measured and predicted phases of these elements, in the same method. Most of those were relaxed by a learned potential and then loosely by DFT, which in a few left the potential's cell as it was.", "In our tests the cohesive energies of 22 transition metals missed by 0.4 eV per atom on average, and a compound carries its elements' errors in proportion.", "A label such as K1 counts that element's sites, in the structure's order.", "The formation energy is relative to bcc K, fcc Cu, O₂ molecules and Cl₂ molecules.", "Our list of phases has no other structure of this formula, so none was compared.", "r²SCAN can choose the wrong magnetic order, or give one to a crystal that really has none."], "caution": "Some of these results are doubtful; see the notes after them.", "values": {"formation_energy_eV_per_atom": -1.404, "energy_above_hull_meV_per_atom": 0, "cohesive_energy_eV_per_atom": 3.24, "band_gap_eV": 1.12, "gap_is_direct": false, "least_direct_gap_eV": 1.13, "density_g_per_cm3": 2.74, "volume_Å3_per_atom": 24.88, "magnetic_order": "antiferromagnetic", "kind_of_order_is_decided_in_this_method": true, "net_moment_μB_per_formula_unit": 0.0, "dimensions_of_bonding": 3, "is_polar": false, "nearest_neighbours_Å": {"Cu–O": 1.92, "Cu–Cl": 2.24, "K–Cl": 3.07}, "neighbours": {"K1": "9 Cl at 3.17 to 3.89 Å and 1 Cu at 3.73 Å", "K2": "8 Cl at 3.07 to 3.59 Å [1 more Cl at 4.01 Å]", "Cu1 and Cu2": "1 O at 1.92 to 1.93 Å and 4 Cl at 2.24 to 2.46 Å [CuOCl₄ trigonal bipyramid]", "O": "4 Cu (2 at 1.92 and 2 at 1.93 Å)", "Cl1": "2 Cu at 2.41 Å (83° apart) and 2 K at 3.19 Å", "Cl2": "2 Cu at 2.41 Å (81° apart) and 4 K (2 at 3.38 and 2 at 3.44 Å)", "Cl3 and Cl5": "2 Cu at 2.33 to 2.46 Å (81 to 83° apart) and 3 K at 3.07 to 3.59 Å", "Cl4 and Cl6": "1 Cu at 2.24 to 2.25 Å and 4 K (3 at 3.17 to 3.37 and 1 at 3.61 to 3.89 Å)"}, "shortest_distances_of_other_pairs_Å": {"Cu–Cu": 3.11}, "lowest_mixture_of_other_formulas": [{"formula": "KCuCl3", "space_group": "P2_1/c", "share_of_atoms": 0.789, "formation_energy_eV_per_atom": -1.368, "structure_is_from": "the Materials Project"}, {"formula": "KCl", "space_group": "Fm-3m", "share_of_atoms": 0.105, "formation_energy_eV_per_atom": -2.238, "structure_is_from": "the Materials Project"}, {"formula": "CuO", "space_group": "C2/c", "share_of_atoms": 0.105, "formation_energy_eV_per_atom": -0.771, "structure_is_from": "the Materials Project"}], "energy_above_that_mixture_meV_per_atom": -7}, "measured": ["Measured at an unlisted temperature: a = 14.700 Å, b = 14.880 Å, c = 8.950 Å and β = 104.74° (Acta Crystallographica B, 1972; COD 9011129). The relaxed volume is 0.1% smaller. In the measured cell, the relaxed fractional coordinates put every atom within 0.10 Å of its measured place.", "Measured: density 2.78 g/cm³ (ponomarevite, measured specific gravity).", "Measured: volume 24.91 Å³/atom (diffraction).", "Measured: volume 25.00 Å³/atom (diffraction)."], "structure": {"cell": {"a": 14.677, "b": 14.939, "c": 8.897, "beta": 104.24}, "sites": [["K", "8f", 0.1276, 0.0758, 0.1305], ["K", "8f", 0.1567, 0.3741, 0.3772], ["Cu", "8f", 0.0627, 0.2079, 0.6313], ["Cu", "8f", 0.0941, 0.3564, 0.884], ["O", "4e", 0, 0.7175, 0.25], ["Cl", "4e", 0, 0.5225, 0.25], ["Cl", "4e", 0, 0.9146, 0.25], ["Cl", "8f", 0.0502, 0.2758, 0.0839], ["Cl", "8f", 0.1227, 0.1168, 0.4793], ["Cl", "8f", 0.1962, 0.2952, 0.7267], ["Cl", "8f", 0.2063, 0.4381, 0.0426]], "relaxed_in": "r²SCAN", "before_relaxation": {"source": "a measured one from the Crystallography Open Database", "space_group": "C2/c", "cell": {"a": 14.7, "b": 14.88, "c": 8.95, "beta": 104.74}, "sites": [["K", "8f", 0.1315, 0.0729, 0.1401], ["K", "8f", 0.159, 0.3705, 0.3758], ["Cu", "8f", 0.0614, 0.2086, 0.632], ["Cu", "8f", 0.0921, 0.3587, 0.8851], ["O", "4e", 0, 0.7168, 0.25], ["Cl", "4e", 0, 0.5198, 0.25], ["Cl", "4e", 0, 0.9152, 0.25], ["Cl", "8f", 0.0521, 0.2751, 0.0848], ["Cl", "8f", 0.1214, 0.118, 0.4804], ["Cl", "8f", 0.1956, 0.2958, 0.7258], ["Cl", "8f", 0.2061, 0.4402, 0.0423]]}}, "notes_on_the_results": {"notes": ["Through its 1 O and 4 Cl, each Cu shares edges with 3 Cu. That count leaves out K.", "The relaxed crystal is itself among the listed phases, one from the Materials Project, and the Materials Project or the COD lists a sample in its space group.", "The band gap is indirect, from a point near k = (0, 0.5, 0) to the zone-boundary point k = (0, 1, 0). At their nearest, the two edges' k-points lie 0.21 Å⁻¹ apart. The least direct gap lies at the zone-boundary point k = (0, 1, 0). Here k is in the reciprocal axes of the conventional cell.", "Without a U, the gap in r²SCAN of a compound with moments on an open d shell can be several times too narrow."]}, "run_times": {"relaxation_and_ground_state": ["The learned potential PET-MAD, first guess at the structure, which DFT may not use (38 atoms): 13 s on 4 vCPUs (Intel Xeon).", "r²SCAN single point, 59 runs (spin-polarised): from 16 s (38 atoms, 12 k-points, light settings) to 2.3 min (38 atoms, 48 k-points) on 16 vCPUs (AMD EPYC), summing to 31 min.", "r²SCAN single point (38 atoms, 12 k-points, light settings): 31 s on 4 vCPUs (AMD EPYC).", "r²SCAN relaxation, 5 runs (38 atoms, spin-polarised): from 42 s (12 k-points, 5 steps) to 65 s (12 k-points, 6 steps) on 16 vCPUs (AMD EPYC), summing to 4.7 min.", "r²SCAN single point with band energies, 2 runs (38 atoms, 48 k-points, spin-polarised): 2.5 min (bands at 47 k-points) and 2.6 min (bands at 35 k-points) on 16 vCPUs (AMD EPYC).", "Together these used 11 vCPU-hours."]}}